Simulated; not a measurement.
{"formula": "Ba2ZrS4", "space_group": "I4/mmm", "property": "barrier to an atom's migration", "of": {"atom": "S", "mechanism": "interstitial", "path": "the easiest"}, "method": {"name": "HSE06 in a supercell, on paths from nudged elastic bands in the learned potential PET-MAD", "program": "The DFT code, with UPET 0.3.1 and ASE 3.30 for the paths", "known_error": "In our tests on 21 barriers of charged defects in insulators, nearly all of them vacancies, HSE06 missed the measured one by 0.16 eV on average and was too low in 17, where r²SCAN missed by 0.13 eV; none of those defects was neutral."}, "notes": ["The barrier is the least energy, above the lowest form of one isolated interstitial, at which the hops that were found join into an endless path. The energy to make the interstitial, its binding to other defects, and zero-point motion are left out.", "The supercell has 63 atoms and repeats every 13.1 Å, with the crystal's lattice held. The supercell is neutral, but its interstitial may pass charge to the crystal's bands, and a real one may be charged. The lattice is r²SCAN+rVV10's, and HSE06's own could give another barrier. Nothing is added to HSE06 for the dispersion forces that the ground state's method has.", "The potential's own figures, the hops' lengths and the size corrections come from structures that the learned potential PET-MAD relaxed and DFT didn't. The potential was trained on r²SCAN.", "Each energy has its own size correction, for the strain between the defect and its periodic copies, which the potential finds in a cell of 252 atoms.", "HSE06 samples the supercell's whole zone with a mesh of 4 k-points.", "For such a defect a potential can be much farther from DFT than for a simple ion in a salt.", "An element's sites are numbered in the order in which the structure lists them.", "The search follows a limited number of forms and hops, and can miss a lower path.", "Fixed settings of the search for hops, unless a run says otherwise: BFGS relaxes the defect's forms to 0.015 eV/Å or for 150 steps, whichever comes first. Each hop is first relaxed halfway along, in up to 5 of the roomiest ways past the atoms in between. Only hops that may bear on a barrier, and a few more, get a band, by one of those ways. Another way gets one only if its middle lies below that band's top, so a lower way can be missed. A band starts with 5 to 9 images between its ends, and has springs of 1 eV/Å² and the improved tangent. FIRE moves it to 0.3 eV/Å or for 25 steps, and then, with its top image climbing and looser limits for the others, to 0.04 eV/Å or for 80 steps. A band that passes a resting place is split there. A top image that hasn't settled is then moved on its own, by BFGS. A hop is given up if its ends relax to other places, if over 0.12 eV/Å is left on its top image, or if an atom jumps over 2.2 Å between images. In a larger cell BFGS relaxes each form and saddle to 0.01 eV/Å or for 110 steps, with a saddle kept from moving along its unstable mode, or along its band if none is found. It counts as lost there if its fastest atom's distance to one of its 4 nearest neighbours changes by over 0.3 Å. Any band still running 120 minutes into the search is stopped, and so is any relaxation at 180 minutes.", "Fixed settings of the denser bands in PET-MAD: up to 12 hops that still have no saddle, and may decide the easiest path or the barrier that was asked for, get such bands from two starts, and keep the lower. Those have 7 to 35 images between their ends, whatever number the run has set, and springs of 5 eV/Å². FIRE moves them whole for up to 250 steps, and only then do their top images climb, by BFGS. They are given up 220 minutes into the search, and in this potential the search's other two limits on time are 180 minutes longer than usual.", "Fixed settings of DFT's correction of a hop: it takes up to 10 quasi-Newton steps, which start from the potential's force constants and move no atom over 0.2 Å. They end once the next is predicted to change the energy by under 0.02 eV, or 0.06 after the last that is allowed, and that change is added. A saddle whose first forces reach 0.15 eV/Å (rms) is also tested by a step off it, if any step is left. HSE06 takes its own such steps after the semilocal functional's, from that one's geometry and force constants wherever it has settled the cell."], "caution": "The crystal's structure or ground state is in some doubt; see the notes after the results.", "values": {"barrier_eV": 0.56, "path_crosses_the_crystal": "in the ab plane", "hops_calculated_in_DFT": [{"between": "form A and form B", "atoms_move_in_step": false, "atoms_move_by_Å": [5.29, 1.04], "saddle_above_the_lowest_form_eV": 0.56}, {"between": "form A and form B", "atoms_move_in_step": false, "atoms_move_by_Å": [3.9, 3.29, 1.04], "saddle_above_the_lowest_form_eV": 0.56}, {"between": "form B and form B", "atoms_move_in_step": false, "atoms_move_by_Å": [5.06, 1.69], "saddle_above_the_lowest_form_eV": 0.56}, {"between": "form B and form B", "length_Å": 1.8, "saddle_above_the_lowest_form_eV": 0.57}, {"between": "form A and form A", "atoms_move_in_step": false, "atoms_move_by_Å": [3.28, 1.04, 1.04], "saddle_above_the_lowest_form_eV": 0.57}], "energy_above_the_lowest_form_eV": {"form A": 0.0, "form B": 0.04}, "neighbours_of_the_atom_that_moves_farthest": {"at_the_limiting_saddle": "2 Ba at 2.87 Å and 2 S at 2.44 Å", "nearest_other_atom_there": "Ba at 3.77 Å", "nearest_Ba_there_had_they_not_moved": "2.48 Å"}, "size_correction_in_the_barrier_eV": -0.14, "by_the_learned_potential_alone": {"barrier_eV": 0.43, "energies_along_the_limiting_hop_without_size_correction_eV": [0.0, 0.02, 0.08, 0.13, 0.11, 0.08, 0.09, 0.14, 0.22, 0.33, 0.56, 0.49, 0.3, 0.2, 0.13, 0.08, 0.07, 0.1, 0.17, 0.25, 0.32, 0.34, 0.26, 0.18, 0.11, 0.07, 0.08, 0.12, 0.2, 0.3, 0.48, 0.56, 0.33, 0.22, 0.14, 0.09, 0.07], "limiting_hop_bows_by_Å": 1.6}}, "structure": {"cell": {"a": 4.959, "c": 15.761}, "sites": [["Ba", "4e", 0, 0, 0.3582], ["Zr", "2a", 0, 0, 0], ["S", "4c", 0, 0.5, 0], ["S", "4e", 0, 0, 0.1636]], "relaxed_in": "r²SCAN+rVV10", "starting_structure": "a calculated one from the Materials Project"}, "ground_state": {"method": "r²SCAN+rVV10", "program": "dft", "energy_above_hull_meV_per_atom": 0, "magnetic_order": "none"}, "notes_on_the_results": {"notes": ["As the potential relaxes it, without DFT, the interstitial can rest in several forms. Form A is a pair of S atoms 2.07 Å apart, in place of one on a site of S2. Form B, which is 0.01 eV lower, is at (0.20, 0.50, 0.29), with 3 Ba at 2.95 to 3.08 Å and 1 S at 2.11 Å.", "For the other form, DFT's energy is that of a structure which the potential relaxed and DFT didn't, since DFT's forces on it were already small. The path that was followed crosses the crystal along a, or along a like direction in a separate row. With other hops, which only the potential followed here and puts no higher than the limiting one, a path crosses the crystal in the ab plane.", "In the potential, and before any correction for the cell's size, the limiting hop has a resting place on the way, 0.49 eV below the saddle.", "For comparison, r²SCAN+rVV10 by the DFT code puts the limiting saddle 0.46 eV above the same form of the interstitial, with the same correction for the cell's size, where HSE06 has 0.56. r²SCAN+rVV10's forces were already small for the interstitial and the saddle, which it left as the potential had relaxed them.", "The interstitial and the saddle were both started with a spin, and ended with none.", "On the interstitial as the potential had relaxed it, HSE06 found forces of 0.09 eV/Å (rms), and took 1 step, which moved atoms by up to 0.05 Å. On the saddle as the potential had relaxed it, HSE06 found forces of 0.08 eV/Å (rms), and took 1 step, which moved atoms by up to 0.06 Å.", "Of 40 candidate hops, the potential has a finished band for 19. The search dropped 9 of the 40 beforehand, for lying over about 5 eV halfway or for sliding to another resting place. With no correction for the cell's size, it has the limiting hop's top at 0.56 eV. The lowest hops that this calculation left to the potential are one from form A to form B, in which 2 atoms move together, by 1.04 and 0.85 Å, with its top at 0.14 eV; one from form A to form B, in which 2 atoms move together, by 1.94 and 1.04 Å, at 0.34 eV; one from form B to form B, of 2.10 Å along ⟨110⟩, at 0.34 eV. Those with no finished band include one from form A to form A, in which 4 atoms move, by 3.78, 3.02, 1.04 and 1.04 Å, whose roughly relaxed middle lies at 0.61 eV.", "HSE06's barrier was sought only for the easiest path. In the semilocal functional, the easiest path takes 0.46 eV, and joining hops into one network in all three directions takes 0.78 eV, by a calculation that rests partly on structures which only the potential relaxed.", "In the supercell the potential has 0.56 eV for the saddle that limits its own easiest path, and on the same structures, with no atom moved, a second potential, PET-OMat, has 0.57 eV.", "The remaining notes are on the crystal's structure and ground state.", "At its size, the gap in r²SCAN+rVV10 is typically 20 to 40% too narrow, by our tests, and can be under half the real one."]}, "run_times": {"this_property": ["HSE06 single point (7 atoms, 75 k-points): 10 s on 16 vCPUs (AMD EPYC).", "HSE06 single point, 13 runs (64 atoms, 4 k-points, spin-polarised): 1.7 to 2.5 min each on 32 vCPUs, summing to 27 min.", "r²SCAN+rVV10 single point (7 atoms, 75 k-points): 6 s on 4 vCPUs (Intel Xeon 6975P-C).", "The learned potential PET-MAD, relaxations and nudged elastic bands for an interstitial's hops, then single points of the smaller cell in PET-OMat (64 atoms, at least 19 paths, minima and saddles relaxed again with 253 atoms): 3.0 h on 16 vCPUs (AMD EPYC).", "The learned potential PET-MAD, finite-difference Hessian to precondition DFT's steps, 7 runs (64 atoms): 33 to 59 s each on 4 vCPUs, summing to 5.5 min.", "r²SCAN+rVV10 single point, 7 runs (64 atoms, 4 k-points, spin-polarised): 23 to 37 s each on 16 vCPUs (AMD EPYC), summing to 3.6 min.", "Together these used 64 vCPU-hours."]}}